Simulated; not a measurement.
{"property": "XPS core-level shifts at a defect", "host": "α-Al₂O₃", "formula": "Al2O3", "space_group": "R-3c", "defect": "an interstitial Al", "symbol": "Al_i(+3)", "charge": 3, "series": ["Core-level shifts of the host's atoms around native defects in α-Al₂O₃"], "method": "Every value is calculated by DFT, and not measured, in the plane-wave PAW program VASP 6.6.1. The cell has 190 sites, on a lattice from r²SCAN in our DFT code, with one mean-value k-point, a cutoff of 410 eV and the PAW files Al_GW and O. The start is the lowest state of this charge in an earlier search of many sites, shapes and spins, in r²SCAN and HSE06. Its relaxation is in the meta-GGA r²SCAN, as a closed shell. That state's bonds, charges and core levels are used to choose at most three atoms, within 5.5 Å of the defect. On that structure, r²SCAN, the screened hybrid HSE06 and the GGA PBEsol give each one's binding energy as the difference of two total energies (ΔSCF), without and with a whole core hole. Its electron leaves the cell, the valence electrons relax, and the atoms and the other core electrons are held. The hole has no spin, and there is no spin–orbit coupling. Such an energy holds a constant of the PAW file, so only its shift is given, from a reference in the same supercell. Our own code aligns each cell with the perfect one by its far atoms' core levels, and takes out the potential of a charged defect's images, as Kumagai and Oba's point charges (Phys. Rev. B 89, 195205) in the crystal's calculated static permittivity. Bader charges are from critic2, with the smooth valence density summed in the whole density's basins, so they can differ from all-electron ones. The warm-ups start from neutral atoms' density, which in a charged cell draws a harmless warning from VASP's mixer (BRMIX).", "definitions": "A positive shift is to a higher binding energy. It's that between two peaks of one sample, with one Fermi level, in the limit of few defects. A defect that moves the Fermi level also moves all the peaks together, which isn't counted. A charged defect's own potential is counted, with no screening by free carriers or by a nearby defect of the other sign. The initial-state part is from the Kohn–Sham core level in the ground state, and the screening part is the rest, which is negative where the electrons screen the hole better than at the reference. The final state is the one that an SCF with a closed shell reached, and there are no satellites, widths or intensities. Few atoms lie beside a dilute defect, so a shift doesn't show that its peak could be seen. A small v is a vacancy.", "lab_check": "This method missed its lab check, whose mark was a mean miss of 25%. On 36 shifts of a host's atom with one or two known bonds changed, r²SCAN's mean miss was 0.63 eV, or 56% of the measured shifts' mean size (59% in HSE06 and 52% in PBEsol). Of the 34 that were measured at 0.3 eV or more, it gave 33 the right sign and 1 almost no shift, but it gave the smaller shift of Si–H in silicon the wrong sign. All are lines of O, C, Si, Ge or As, so no metal's line was checked, and none was measured at a lone defect in a bulk crystal. They are of the same bond at a surface, at an interface or in a film, where its strain, screening and charge differ. Our shift was too large in 13 of the 14 where our defect was charged (mostly O–H), and too small in 15 of the 22 where it was neutral. On 6 shifts between two forms of a guest, mostly in heavily doped or implanted samples, r²SCAN's mean miss was 2.55 eV (89%), with every sign right. Most of that miss is from two shifts in SiO₂ between forms of opposite charge, which it made about 2.5 times too large.", "known_error": "In our tests in r²SCAN, a cell about twice as large moved 35 shifts at 16 charged defects by a mean 0.02 eV (1.5% of their mean size) and at most 0.08, and 12 shifts at 6 neutral ones by a mean 0.04 eV (6%) and at most 0.15, at a deep defect in silicon. A cutoff of 600 eV with harder PAW files for the light elements moved 20 shifts by a mean 0.01 eV (0.7%). Like atoms' core levels in the perfect cells differ by up to 0.04 eV, and mostly by under 0.01, so a shift of under 0.1 eV means little. Searching 47 defects again, with three times the random moves, found a state that was over 0.1 eV lower at 5 of their 154 stable charges (3%), all in oxides.", "notes": ["In our tests on a few gas molecules, the frozen core of this PAW file for Al put two Al 2p shifts a mean 0.15 eV (12%) off all-electron ΔSCF's in PySCF."], "lines": [{"line": "Al 2p", "atom": "Al1", "which": "part of the defect itself, on no site of Al's own or sharing one", "neighbours_in_r²SCAN": "6 O at 1.85 Å and 2 Al at 2.31 Å", "Bader_charge_in_r²SCAN_e": 2.48, "against": "the line of Al in the perfect crystal", "shift_eV": {"r²SCAN": 1.43, "HSE06": 1.38, "PBEsol": 1.38}, "agreement_between_methods": "The three methods agree on the sign. They span 0.05 eV, or 4% of their mean size.", "parts_in_r²SCAN_eV": {"initial_state": 1.59, "screening": -0.16}, "alignment_and_images_included_in_r²SCAN_eV": 1.1, "reference_sites_in_r²SCAN": [{"neighbours": "6 O at 1.86 to 1.97 Å", "Bader_charge_e": 2.51}]}, {"line": "O 1s", "atom": "O6", "which": "of the O at and around the defect, the one with the largest initial-state shift, which is on or near a site of its own, 1.9 Å from the nearest part of the defect", "neighbours_in_r²SCAN": "5 Al at 1.85 to 2.15 Å", "Bader_charge_in_r²SCAN_e": -1.69, "against": "the line of O in the perfect crystal", "shift_eV": {"r²SCAN": 1.95, "HSE06": 1.94, "PBEsol": 1.9}, "agreement_between_methods": "The three methods agree on the sign. They span 0.05 eV, or 3% of their mean size.", "parts_in_r²SCAN_eV": {"initial_state": 2.09, "screening": -0.14}, "alignment_and_images_included_in_r²SCAN_eV": 1.08, "reference_sites_in_r²SCAN": [{"neighbours": "4 Al at 1.86 to 1.97 Å", "Bader_charge_e": -1.67}]}], "structure_in_r²SCAN": {"shape": "One Al lies between the sites, with 6 O at 1.85 Å and 2 Al at 2.31 Å.", "largest_force_eV_per_Å": 0.02, "triplet_above_the_closed_shell_at_this_structure_and_k_point_eV": 7.42, "nearest_and_most_shifted_atoms": {"columns": "atom, x, y and z (Å from the defect's middle), Bader charge (e), and initial-state shift (eV; Al 2p and O 1s) from its own site in the perfect crystal, or for one of the defect's own atoms from its reference", "rows": ["Al1 0.000 0.000 0.000 +2.48 +1.59", "O2 -1.518 -0.037 -1.063 -1.69 +2.08", "O3 -0.727 -1.333 1.063 -1.69 +2.09", "O4 0.792 -1.296 -1.063 -1.69 +2.08", "O5 0.727 1.333 -1.063 -1.69 +2.08", "O6 1.518 0.037 1.063 -1.69 +2.09", "O7 -0.791 1.296 1.063 -1.69 +2.09", "Al8 0.000 0.000 2.308 +2.49 +1.35", "Al9 0.000 0.000 -2.308 +2.49 +1.35", "Al10 2.447 -1.430 0.255 +2.51 +1.32", "Al11 -2.461 -1.404 0.255 +2.51 +1.32", "Al12 0.015 2.834 0.255 +2.51 +1.32", "Al13 -2.447 1.430 -0.256 +2.51 +1.32", "Al14 2.462 1.404 -0.256 +2.51 +1.32", "Al15 -0.015 -2.834 -0.257 +2.51 +1.32", "O16 1.654 2.603 1.074 -1.67 +1.22"]}, "primitive_cell_Å": ["-4.7596 0.0000 0.0000", "2.3798 -4.1219 0.0000", "-2.3798 1.3740 4.3321"], "supercell_matrix": [[-2, -3, -1], [0, 2, -1], [3, 0, -1]], "nearest_image_Å": 12.7}, "run_times": ["r²SCAN relaxation in VASP, with core levels and a triplet's single point (191 atoms): 730 s on 16 vCPUs (AMD EPYC).", "r²SCAN relaxation of the perfect cell in VASP, with core levels and Bader charges (190 atoms): 284 s on 16 vCPUs (AMD EPYC).", "r²SCAN single point in VASP, and its Bader charges in critic2, 2 runs (190 to 191 atoms): 209 to 226 s each on 16 vCPUs (AMD EPYC).", "r²SCAN single points without a core hole and with each, in VASP, from a semilocal warm-up, 3 runs (190 to 191 atoms): 305 to 734 s each on 16 vCPUs (AMD EPYC).", "HSE06 single point without a core hole, in VASP, from a semilocal warm-up, 2 runs (190 to 191 atoms): 979 to 1,268 s each on 16 vCPUs (AMD EPYC).", "HSE06 single point with a core hole, in VASP, from a semilocal warm-up, 4 runs (190 to 191 atoms): 1,090 to 1,675 s each on 16 vCPUs (AMD EPYC, Intel Xeon).", "PBEsol single points without a core hole and with each, in VASP, from a semilocal warm-up, 3 runs (190 to 191 atoms): 177 to 400 s each on 16 vCPUs (AMD EPYC, Intel Xeon).", "PBEsol single point without a core hole, in VASP, from a semilocal warm-up (190 atoms): 63 s on 16 vCPUs (Intel Xeon)."]}